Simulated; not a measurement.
{"material": "amorphous SiO₂/largely crystalline HfO₂ with an oxide layer of 75% Lu and 25% Sr", "family": "dipole layers between amorphous silica and largely crystalline hafnia", "design": {"dopant": "Lu", "codopant": "Sr", "share": 25}, "added_cations_1e14_per_cm2": {"Lu": 5.44, "Sr": 1.81}, "method": "Learned potentials made this structure. NEP89 quenched the two films, and PET-MAD relaxed them, and then, with every mass set to 25 u, melted the middle of the stack at 5000 K, held it at 3200 K for 4.5 ps, cooled it to 1400 K in 9 ps and then to 100 K, and relaxed it. r²SCAN at 500 eV (PAW, Γ point, dipole correction) then relaxed it for up to 12 steps, towards 0.12 eV/Å. Atoms tagged 0 stayed where the potentials put them, and those tagged 2 moved as one body. The undoped stacks' and crystalline oxides' values were calculated beforehand in the DFT code, with the same PAW files. A threshold shift is the vacuum step of a blank, which is the same stack with a layer of HfO₂, less this stack's.", "check_against_measurements": "This method missed its check: for six elements, differences between mean shifts were 0.32 V off, where 0.25 was allowed and predicting no change gives 0.44. That supports a large change's direction, and not its size. The other quantities are unchecked. No measured shift was compared for Lu. Measured with Sr alone, in other stacks: the most negative of five caps of unknown dose (Kirsch et al., Applied Physics Letters, 2008), whose shifts were 0.25 to 0.6 V in size (Sivasubramani et al., VLSI Symposium 2007).", "limits": "There is no silicon channel, gate metal or fixed charge, and the layer was put at the interface by hand. The potentials have no explicit long-range electrostatics. PET-MAD's energies favour large dipoles more than r²SCAN's do, so it probably exaggerates differences between layers. The slab's free faces can set its gap. The melt's height is fixed by an assumed volume for each oxide, which the added thickness mostly repeats.", "note": "This is one small glass. Its step scatters from glass to glass by 0.6 to 1.2 V, depending on the layer, so only the mean of many is a prediction. A state's shares are as the DFT code divides it among the atoms, and another division would give other shares.", "zero_of_the_shifts": "The blank only adds HfO₂ to HfO₂, which should shift nothing, yet its vacuum step lies 0.26 ± 0.05 V from that of the stack with no layer, for an unknown cause. So the zero of these shifts is unsure by about that much, and those from the blank were mostly more negative than the measured ones.", "threshold_shift_of_all_cells_V": {"mean": -0.418, "standard_error": 0.079, "cells": 126, "mean_from_the_stack_with_no_layer": -0.154}, "r2SCAN": {"vacuum_step_hafnia_less_silica_eV": 0.642, "slab_gap_eV": 3.203, "highest_filled_state_shares": {"Si": 0.01, "O": 0.88, "Hf": 0.01, "Sr": 0.0, "Lu": 0.09}, "lowest_empty_state_shares": {"Si": 0.3, "O": 0.67, "Hf": 0.0, "Sr": 0.02, "Lu": 0.01}, "threshold_shift_V": -1.89, "largest_force_left_eV_per_angstrom": 0.033, "dopants": {"Lu": {"effective_coordination_number": 5.55, "oxygen_bond_angstrom": 2.235, "share_of_its_oxygens_on_Si": 0.5, "share_of_its_oxygens_on_Hf": 0.57}, "Sr": {"effective_coordination_number": 5.64, "oxygen_bond_angstrom": 2.57, "share_of_its_oxygens_on_Si": 0.46, "share_of_its_oxygens_on_Hf": 0.46}}, "Si_O_Si_bridges": 41, "oxygens_on_one_Si": 14, "O_O_bonds": 0}, "structure_from_the_learned_potentials": {"cell_angstrom": [10.5, 10.5, 29.0], "elements": "Si O O O O O O Si O Si O O Si O Si Si O O O O O O O Si O Si Si Si O Si O O Si O Si O O O Si Si O O O O O O Si Si O O O O O O Si Si O O O O O Si Si O O O O Si O Si O Si Hf O O Hf O O Hf Hf Hf O O Hf O O Hf O O O O O O Hf Hf O O Hf O O O O O O O O Hf O O Hf O O Hf Hf O O Hf O O O O O O Hf O Hf O O O Hf O O O Hf Hf Hf Hf O O O O O Hf Hf Sr Lu O Lu Lu O Lu O O O O O Lu Lu O Sr O O O", "tags": "1110101010101110100110010101011000111110100101100001110011010011010000012111122211122211212122121112111211122212212212112221211112122121212122221111111111111111111", "positions_angstrom": [[7.385, 8.929, 14.683], [0.128, 9.462, 11.504], [8.373, 7.607, 14.647], [4.388, 4.452, 6.204], [3.902, 6.393, 13.22], [7.135, 4.186, 6.137], [2.141, 2.773, 11.84], [8.097, 5.47, 6.512], [6.406, 3.115, 12.077], [2.338, 1.19, 5.948], [6.341, 1.462, 9.898], [5.652, 2.505, 7.581], [5.513, 7.519, 9.815], [6.907, 6.693, 9.995], [9.597, 6.981, 13.786], [0.326, 8.301, 8.573], [6.58, 0.511, 12.241], [5.387, 7.601, 8.182], [7.51, 8.94, 7.115], [8.575, 1.964, 11.279], [2.317, 7.382, 16.122], [2.685, 3.723, 7.916], [7.8, 0.941, 7.706], [1.615, 4.292, 12.243], [9.202, 10.196, 5.56], [6.96, 1.812, 11.34], [0.176, 9.542, 5.891], [3.3, 6.713, 11.81], [9.549, 5.746, 5.812], [3.19, 1.609, 11.319], [9.413, 7.152, 12.15], [5.148, 8.707, 5.92], [6.307, 1.23, 8.353], [0.181, 9.492, 7.505], [1.697, 9.257, 11.022], [5.316, 6.211, 16.545], [9.663, 7.897, 9.627], [4.255, 6.748, 10.472], [7.309, 5.261, 9.323], [5.132, 10.328, 6.176], [0.478, 7.711, 14.185], [1.743, 5.409, 5.976], [5.978, 4.854, 8.418], [2.168, 5.538, 11.341], [0.517, 6.892, 7.783], [3.458, 1.943, 9.733], [0.976, 8.213, 15.695], [0.481, 6.482, 6.209], [0.49, 7.967, 5.423], [2.345, 2.781, 5.491], [3.814, 0.568, 5.631], [5.633, 8.905, 10.693], [1.612, 8.736, 9.475], [0.062, 4.04, 11.797], [2.765, 4.144, 6.346], [6.256, 7.944, 6.851], [8.152, 4.518, 10.439], [8.281, 10.278, 14.669], [8.501, 5.274, 8.088], [4.218, 1.412, 12.458], [6.557, 0.323, 5.513], [7.849, 10.387, 6.444], [6.627, 9.449, 11.875], [2.527, 8.181, 11.836], [1.267, 0.123, 5.319], [0.883, 2.542, 9.491], [5.297, 0.058, 7.802], [2.272, 2.344, 8.662], [1.971, 1.234, 7.532], [5.749, 4.013, 7.027], [7.004, 6.656, 6.232], [9.404, 8.417, 11.158], [9.996, 2.044, 23.246], [7.852, 0.309, 20.104], [7.884, 5.881, 17.821], [8.943, 5.705, 19.601], [5.628, 1.434, 18.6], [3.598, 3.793, 23.673], [2.155, 7.291, 22.151], [4.746, 5.541, 23.239], [1.66, 3.65, 18.009], [10.228, 7.454, 19.458], [2.561, 3.795, 20.068], [9.994, 5.543, 23.254], [5.996, 5.542, 21.654], [6.038, 0.291, 23.62], [9.0, 1.833, 19.298], [9.46, 3.337, 16.048], [8.846, 7.294, 23.681], [10.44, 7.43, 16.748], [8.849, 0.3, 23.681], [5.075, 9.279, 18.106], [8.847, 3.792, 23.676], [4.745, 9.039, 23.244], [8.945, 9.053, 19.619], [0.745, 9.036, 21.669], [0.284, 2.416, 18.68], [0.703, 3.227, 15.005], [0.075, 5.193, 18.456], [0.789, 3.795, 23.619], [2.196, 8.937, 18.324], [8.312, 3.746, 19.889], [7.401, 3.164, 14.411], [3.273, 9.04, 21.857], [2.547, 7.201, 20.084], [2.828, 5.489, 18.122], [1.394, 7.022, 18.243], [8.525, 2.044, 21.857], [0.789, 0.293, 23.619], [7.411, 7.293, 22.147], [8.184, 1.467, 17.463], [3.598, 7.291, 23.672], [9.996, 9.043, 23.256], [3.956, 5.478, 19.798], [8.524, 9.045, 21.87], [3.27, 5.542, 21.856], [6.475, 0.112, 17.423], [0.752, 2.042, 21.664], [5.107, 3.967, 19.361], [4.449, 3.796, 15.205], [0.744, 5.546, 21.667], [3.276, 2.04, 21.862], [6.039, 3.798, 23.619], [4.146, 2.141, 19.708], [3.598, 0.289, 23.675], [3.738, 8.912, 19.557], [7.762, 9.035, 18.039], [6.411, 8.843, 15.957], [10.178, 10.492, 18.998], [7.412, 0.294, 22.153], [7.72, 7.28, 20.086], [8.523, 5.544, 21.866], [6.038, 7.288, 23.615], [6.276, 7.45, 17.707], [7.409, 3.795, 22.147], [8.349, 1.711, 15.349], [4.744, 2.042, 23.252], [3.033, 2.157, 18.106], [5.998, 2.048, 21.669], [3.172, 0.292, 20.071], [0.788, 7.294, 23.629], [5.999, 9.038, 21.662], [2.16, 3.791, 22.146], [2.161, 0.29, 22.148], [10.485, 4.835, 9.529], [8.457, 3.896, 12.663], [6.271, 1.274, 15.727], [5.365, 2.416, 14.018], [0.1, 1.73, 11.538], [9.492, 5.4, 14.116], [9.559, 5.458, 16.467], [8.095, 9.282, 11.199], [1.217, 4.736, 16.25], [1.471, 2.042, 16.237], [6.514, 8.701, 13.283], [5.028, 7.106, 19.296], [1.378, 0.424, 17.725], [3.576, 5.744, 15.265], [0.962, 9.78, 15.94], [6.001, 3.776, 17.117], [9.953, 2.185, 13.658], [1.904, 4.436, 13.784], [2.11, 0.321, 11.218]]}, "structure_after_r2SCAN": {"cell_angstrom": [10.5, 10.5, 29.0], "elements": "Si O O O O O O Si O Si O O Si O Si Si O O O O O O O Si O Si Si Si O Si O O Si O Si O O O Si Si O O O O O O Si Si O O O O O O Si Si O O O O O Si Si O O O O Si O Si O Si Hf O O Hf O O Hf Hf Hf O O Hf O O Hf O O O O O O Hf Hf O O Hf O O O O O O O O Hf O O Hf O O Hf Hf O O Hf O O O O O O Hf O Hf O O O Hf O O O Hf Hf Hf Hf O O O O O Hf Hf Sr Lu O Lu Lu O Lu O O O O O Lu Lu O Sr O O O", "tags": "1110101010101110100110010101011000111110100101100001110011010011010000012111122211122211212122121112111211122212212212112221211112122121212122221111111111111111111", "positions_angstrom": [[7.417, 8.707, 14.607], [0.16, 9.369, 11.485], [8.361, 7.374, 14.488], [4.388, 4.452, 6.204], [3.976, 6.201, 13.156], [7.135, 4.186, 6.137], [2.164, 2.632, 11.767], [8.097, 5.47, 6.512], [6.436, 3.022, 12.052], [2.338, 1.19, 5.948], [6.311, 1.38, 9.9], [5.652, 2.505, 7.581], [5.524, 7.484, 9.812], [6.934, 6.682, 9.971], [9.627, 6.801, 13.675], [0.326, 8.301, 8.573], [6.636, 0.437, 12.247], [5.387, 7.601, 8.182], [7.51, 8.94, 7.115], [8.595, 1.864, 11.173], [2.393, 7.059, 15.935], [2.685, 3.723, 7.916], [7.8, 0.941, 7.706], [1.657, 4.155, 12.179], [9.202, 10.196, 5.56], [6.991, 1.728, 11.314], [0.176, 9.542, 5.891], [3.334, 6.575, 11.782], [9.549, 5.746, 5.812], [3.226, 1.494, 11.257], [9.462, 7.01, 12.034], [5.148, 8.707, 5.92], [6.307, 1.23, 8.353], [0.181, 9.492, 7.505], [1.735, 9.139, 11.023], [5.503, 5.932, 16.436], [9.629, 7.919, 9.575], [4.286, 6.67, 10.442], [7.318, 5.238, 9.328], [5.132, 10.328, 6.176], [0.509, 7.533, 14.045], [1.743, 5.409, 5.976], [5.978, 4.854, 8.418], [2.193, 5.419, 11.282], [0.517, 6.892, 7.783], [3.473, 1.89, 9.682], [1.06, 7.923, 15.566], [0.481, 6.482, 6.209], [0.49, 7.967, 5.423], [2.345, 2.781, 5.491], [3.814, 0.568, 5.631], [5.639, 8.876, 10.668], [1.63, 8.653, 9.464], [0.099, 3.918, 11.747], [2.765, 4.144, 6.346], [6.256, 7.944, 6.851], [8.148, 4.47, 10.432], [8.394, 9.995, 14.53], [8.501, 5.274, 8.088], [4.266, 1.265, 12.371], [6.557, 0.323, 5.513], [7.849, 10.387, 6.444], [6.632, 9.371, 11.874], [2.554, 8.046, 11.823], [1.267, 0.123, 5.319], [0.877, 2.533, 9.451], [5.297, 0.058, 7.802], [2.272, 2.344, 8.662], [1.971, 1.234, 7.532], [5.749, 4.013, 7.027], [7.004, 6.656, 6.232], [9.416, 8.344, 11.141], [10.037, 1.606, 23.033], [7.902, -0.133, 19.853], [8.02, 5.44, 17.681], [9.09, 5.279, 19.444], [5.763, 1.11, 18.458], [3.639, 3.355, 23.459], [2.196, 6.854, 21.938], [4.787, 5.104, 23.026], [1.79, 3.261, 17.834], [10.359, 7.032, 19.284], [2.638, 3.395, 19.86], [10.035, 5.106, 23.041], [6.037, 5.104, 21.441], [6.079, -0.147, 23.407], [9.197, 1.413, 19.229], [9.612, 3.013, 15.886], [8.887, 6.857, 23.468], [10.534, 7.095, 16.586], [8.89, -0.138, 23.468], [5.35, 8.922, 18.162], [8.888, 3.354, 23.463], [4.786, 8.601, 23.031], [9.116, 8.63, 19.474], [0.786, 8.599, 21.456], [0.431, 2.013, 18.513], [0.863, 2.898, 14.875], [0.219, 4.793, 18.301], [0.83, 3.357, 23.406], [2.378, 8.519, 18.135], [8.45, 3.324, 19.723], [7.521, 2.863, 14.33], [3.314, 8.602, 21.644], [2.623, 6.765, 19.888], [2.989, 5.103, 17.89], [1.526, 6.623, 18.051], [8.566, 1.607, 21.644], [0.83, -0.144, 23.406], [7.452, 6.856, 21.934], [8.414, 1.089, 17.363], [3.638, 6.854, 23.458], [10.038, 8.605, 23.043], [4.047, 5.071, 19.626], [8.565, 8.608, 21.657], [3.311, 5.104, 21.642], [6.713, -0.24, 17.408], [0.793, 1.605, 21.45], [5.2, 3.56, 19.239], [4.568, 3.486, 15.162], [0.785, 5.109, 21.454], [3.317, 1.603, 21.649], [6.08, 3.361, 23.406], [4.257, 1.732, 19.541], [3.639, -0.148, 23.462], [3.858, 8.494, 19.422], [8.022, 8.607, 17.838], [6.488, 8.619, 15.906], [10.366, 10.102, 18.98], [7.453, -0.143, 21.94], [7.808, 6.865, 19.862], [8.564, 5.107, 21.653], [6.078, 6.85, 23.402], [6.462, 7.102, 17.672], [7.45, 3.357, 21.934], [8.474, 1.394, 15.27], [4.786, 1.604, 23.038], [3.175, 1.755, 17.925], [6.04, 1.61, 21.456], [3.219, -0.119, 19.856], [0.829, 6.856, 23.416], [6.04, 8.6, 21.449], [2.201, 3.354, 21.933], [2.202, -0.147, 21.935], [10.487, 4.825, 9.563], [8.513, 3.745, 12.645], [6.452, 0.99, 15.699], [5.49, 2.111, 13.993], [0.126, 1.568, 11.462], [9.539, 5.22, 13.999], [9.672, 5.114, 16.318], [8.107, 9.198, 11.22], [1.322, 4.403, 16.111], [1.594, 1.705, 16.106], [6.467, 8.58, 13.245], [5.119, 6.687, 19.159], [1.57, 0.066, 17.66], [3.73, 5.455, 15.222], [1.074, 9.478, 15.861], [6.201, 3.44, 17.062], [10.079, 1.93, 13.508], [2.0, 4.25, 13.705], [2.162, 0.199, 11.145]]}, "run_times": ["melt and quench of 2 cells with the learned potential PET-MAD, 64 runs (163 atoms): 2,035 to 5,457 s each on 4 vCPUs (AMD EPYC, Intel Xeon).", "r²SCAN relaxation, 127 runs (163 atoms): 138 to 1,285 s each on 16 vCPUs (AMD EPYC, Intel Xeon).", "HSE06 single point, 4 runs (163 atoms): 678 to 1,212 s each on 16 vCPUs (Intel Xeon)."]}